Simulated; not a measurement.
{"formula": "Be2TeS", "space_group": "I-42d", "property": "spin–orbit splittings at the band edges", "method": {"name": "r²SCAN with spin–orbit coupling", "program": "dft", "known_error": "In our tests on 11 semiconductors with no atom heavier than tellurium, r²SCAN's split-off energies were typically 5% under the measured ones (in Carrier and Wei, arXiv:cond-mat/0403409), while its gaps are usually too narrow, and its spin splittings have had only one test against measurement (Sakano et al., arXiv:1205.3005)."}, "notes": ["The bands, and so the gap, were made self-consistent with spin–orbit coupling, with no atom moved.", "The remaining notes are on the crystal's structure and ground state.", "The gap in r²SCAN is typically 20 to 30% too narrow, by our tests.", "With spin–orbit coupling a gap in r²SCAN is usually too narrow, so it needn't be nearer the real one than the gap without."], "values": {"r²SCAN_gap_without_the_coupling_eV": 2.62, "r²SCAN_gap_with_the_coupling_eV": 2.5, "valence_top_at": "Γ", "conduction_bottom_at": "Γ", "valence_split_off_energy_eV": 0.57, "valence_spin_splitting_meV": 0, "valence_spin_splitting_coefficient_α_eV_Å": 0.11, "conduction_spin_splitting_meV": 0, "conduction_spin_splitting_coefficient_α_eV_Å": "under 0.05"}, "structure": {"cell": {"a": 5.266, "c": 10.492}, "sites": [["Be", "8d", 0.2965, 0.25, 0.125], ["Te", "4a", 0, 0, 0], ["S", "4b", 0, 0, 0.5]], "relaxed_in": "r²SCAN", "starting_structure": "a calculated one from the Alexandria database"}, "ground_state": {"method": "r²SCAN", "program": "dft", "energy_above_hull_meV_per_atom": 72, "magnetic_order": "none"}, "notes_on_the_results": {"notes": ["Without the coupling, the valence edge at Γ has three levels within 205 meV. With it, the second pair of levels there lies 154 meV lower than the first, and the third 664 meV lower. That fits one threefold level which the crystal field has split, with a split-off energy of 565 meV, though the levels' orbitals weren't examined.", "Without the coupling, the conduction edge isn't a threefold level that lies clear of the other bands, so it gets no split-off energy.", "Spins at the valence edge: the band's two branches lie within 1 meV of each other. Near Γ they part by 2αk, with a linear coefficient α of 0.11 eV Å across [0 0 1] and next to nothing along it. The spins turn the opposite way to k as k goes round the point, in Dresselhaus's pattern. Their component along any one axis makes up at most 50% of their squared length, with each direction of k weighted by its splitting squared. By the same measure, Rashba's pattern makes up 0%.", "Spins at the conduction edge: the band's two branches lie within 1 meV of each other. Near Γ they have no splitting that is linear in k, or one with a coefficient under 0.05 eV Å."]}, "run_times": {"this_property": ["r²SCAN+SOC single point with band energies (8 atoms, 75 k-points, with a search for the band edges over many further k-points): 12 s on 16 vCPUs (AMD EPYC)."]}}